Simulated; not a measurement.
{"material": "amorphous In₅₉Ga₂₂Al₁₉ oxide", "family": "amorphous oxide semiconductors", "design": {"base": "In", "second": "Ga", "second_percent": 22, "third": "Al", "third_percent": 19, "fourth": null, "fourth_percent": 0}, "nominal_atomic_percent": {"Al": 7.6, "Ga": 8.8, "In": 23.6, "O": 60.0}, "method": "The learned potential PET-MAD-S 1.6 cooled 6 melts of about 100 atoms (starting temperature 3500 to 4000 K) at 76 to 87 K/ps, with its pressure corrected to DFT's, to 45% of their starting temperature, and then to 300 K in a few ps. r²SCAN+rVV10 then relaxed each glass's atoms and volume at 0 K. Springs kept the hot anions from pairing. So fast a quench leaves more disorder than a real glass has, and the composition may really crystallise or unmix. VASP then calculated the cells in r²SCAN+rVV10 at one k-point, without spin. A cell counts as relaxed if no force is over 0.15 eV/Å. A learned potential proposes how the ions follow a strain or a field, and directions in which it slides are pinned. That can leave one cell's modulus a fifth too high. The moduli are Voigt's averages, an upper bound. Neighbours are counted within 1.32 times the cation's usual distance to its three nearest anions, and their means are over the cations. The mean bond length averages each kind of bond's median. The formation energy is from the elements' crystals and molecules, whose runs had their own cutoff and k-meshes, with no correction. The electrons' responses are plain r²SCAN's. ε∞ is from our DFT code, by perturbation theory on a 3×3×3 mesh, with the cells as VASP had relaxed them. The ions' part of κ is VASP's, with Born charges from a finite field at one k-point. The spectrum is VASP's, of independent electrons on a 3×3×3 mesh, with the empty bands raised by HSE06's shift. Tauc's line is fitted where α is 30,000 to 200,000 per cm, and no gap is given where it ends well below the cells' lowest transitions. The index is at 633 nm, from our DFT code's ε∞, with that spectrum's dispersion.", "check_against_measurements": {"summary": "Against measurements on dense films and bulk glasses of oxides and oxynitrides, this method's mean error, and its root-mean-square error in a change, were: density 1% low and 5% (45 cases); Young's modulus 18% low and 21% (29 cases); index 1% high and 3% (34 cases); dielectric constant κ 3% low and 37% (76 cases); Tauc gap 13% low and 23% (31 cases, and 1 with no value). Over amorphous materials of all sorts, they were 1% high and 2% for 50 bond lengths, and 1% high and 13% for 53 coordination numbers. No formation energy or thermal conductivity was compared. Those cases had ε∞ from VASP's finite field at one k-point, so the index and κ with our DFT code's ε∞ haven't been compared with measurements.", "properties": {"density": {"bar": "met", "least_change_taken_as_resolved": "12%"}, "Young's modulus": {"bar": "missed, with an error in a change of 21% (23% among films), against a bar of 11% and 64% for predicting no change", "least_change_taken_as_resolved": "26%"}, "refractive index": {"bar": "missed, with an error in a change of 4.1% among films, against a bar of 3.5% and 19% for predicting no change", "least_change_taken_as_resolved": "7%"}, "dielectric constant κ": {"bar": "missed, with an error in a change of 37% (45% among films), against a bar of 15% and 90% for predicting no change", "least_change_taken_as_resolved": "57%"}, "mean bond length": {"bar": "missed, with an error in a change of 2.7% among films, against a bar of 2% and 22% for predicting no change", "least_change_taken_as_resolved": "4%"}, "mean coordination number": {"bar": "missed, with an error in a change of 13% (15% among films), against a bar of 10% and 69% for predicting no change", "least_change_taken_as_resolved": "17%"}}}, "density_g_per_cm3": {"mean": 5.876, "standard_error": 0.036, "cells": 6}, "youngs_modulus_gpa": {"mean": 111.406, "standard_error": 2.195, "cells": 6}, "refractive_index": {"mean": 2.022, "standard_error": 0.005, "cells": 4}, "static_dielectric_constant": {"mean": 13.096, "standard_error": 0.769, "cells": 4}, "mean_coordination": {"mean": 5.121, "standard_error": 0.024, "cells": 6}, "mean_bond_length_angstrom": {"mean": 2.042, "standard_error": 0.002, "cells": 6}, "formation_energy_ev_per_atom": {"mean": -2.085, "standard_error": 0.008, "cells": 6}, "reuss_lower_bound_on_youngs_modulus_gpa": 103.119, "neighbours": {"Al": {"O": {"number": 4.333, "median_distance_angstrom": 1.788}}, "Ga": {"O": {"number": 4.509, "median_distance_angstrom": 1.893}}, "In": {"O": {"number": 5.599, "median_distance_angstrom": 2.15}}, "O": {"Al": {"number": 0.542, "median_distance_angstrom": 1.788}, "Ga": {"number": 0.664, "median_distance_angstrom": 1.893}, "In": {"number": 2.208, "median_distance_angstrom": 2.15}}}, "notes_on_the_results": {"remarks": ["HSE06's highest filled and lowest empty levels at Γ, which may be a defect's, lie 2.59, 2.50, 2.57, 2.56 eV apart in the cells. It puts the six levels on each side of the gap 1.11 eV further apart, on average, than r²SCAN does.", "No Tauc gap is given, since the fitted line ends below the cells' lowest transitions.", "The cells' own indices are 2.037, 2.016, 2.023, 2.013, and those cells' mean density is 5.840 g/cm³."]}, "run_times": ["r²SCAN response to a field in our DFT code, 4 runs (100 atoms): 25 to 30 s each on one H100."]}